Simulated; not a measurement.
{"formula": "KAgCO3", "space_group": "Ibca", "property": "phonon spectrum", "method": {"name": "harmonic phonons by finite displacements in r²SCAN", "program": "The DFT code for the forces and phonopy 4.13 for the interpolation, with our own scripts for the force constants and sums", "known_error": "In our tests of r²SCAN on insulators without moments, the highest optical frequency at Γ, without any longitudinal shift, was typically 1.3% from the measured one (91 crystals) and the entropy at 298 K 1.2% (62), with nine in ten within about 6 and 4%, but one soft polar mode was 30% too low."}, "notes": ["The force constants are from frozen waves at 5 distinct wavevectors, on a superlattice that is at least 11 Å across.", "The LO–TO splitting is from Born charges and ε∞ found by perturbation theory with r²SCAN.", "The optical frequencies at Γ are without the shift of the longitudinal modes.", "The sums over the modes are given whether or not the crystal survives to each temperature, and leave out anharmonicity and thermal expansion.", "An instability between the calculated wavevectors could be missed, as could a weak one to a uniform strain.", "The Debye temperature is that of a Debye spectrum with the same mean frequency, and can lie far from the usual one, which rests on the sound waves.", "The dispersion's lines are in the reciprocal axes of the conventional cell, and run from Γ up to the wave that doubles the primitive cell. A point with * is interpolated, which is least sure for the lowest branches, and can make a real mode imaginary. At ζ = 0 the longitudinal modes have their shift for that direction.", "Wavevectors q are in the reciprocal axes of the conventional cell.", "The remaining notes are on the crystal's structure and ground state.", "r²SCAN puts Cu's and Ag's filled d levels too high, so such a compound's gap is typically 0.8 to 1.5 eV too narrow, and can close."], "structure": {"cell": {"a": 5.686, "b": 5.882, "c": 20.579}, "sites": [["K", "8e", 0, 0.25, 0.1807], ["Ag", "8d", 0.25, 0.1351, 0], ["C", "8e", 0, 0.25, 0.3727], ["O", "8e", 0, 0.25, 0.3108], ["O", "16f", 0.1431, 0.115, 0.9028]], "relaxed_in": "r²SCAN", "starting_structure": "a measured one from the Crystallography Open Database"}, "values": {"has_imaginary_modes": false, "highest_frequency_cm-1": 1559, "optical_frequencies_at_gamma_cm-1": [48, 53, 59, 61, 62, 67, 68, 70, 75, 99, 99, 109, 109, 115, 116, 127, 129, 135, 136, 137, 142, 146, 148, 148, 158, 166, 168, 177, 178, 180, 189, 190, 202, 203, 208, 213, 223, 260, 266, 283, 310, 319, 320, 361, 364, 692, 694, 695, 697, 730, 732, 745, 747, 834, 834, 834, 835, 1081, 1085, 1086, 1088, 1363, 1367, 1373, 1380, 1461, 1462, 1474, 1554], "highest_longitudinal_frequency_at_gamma_cm-1": 1559, "frequencies_at_zone_boundary_cm-1": {"q = (0, 0, 1)": [25, 25, 26, 43, 49, 59, 61, 64, 69, 73, 77, 79, 89, 93, 111, 116, 117, 121, 128, 131, 133, 133, 135, 141, 143, 147, 152, 157, 166, 173, 175, 177, 183, 190, 191, 201, 205, 211, 211, 222, 262, 268, 278, 318, 319, 322, 363, 388, 693, 694, 695, 696, 730, 732, 745, 747, 834, 834, 834, 835, 1081, 1085, 1086, 1089, 1363, 1367, 1373, 1380, 1461, 1463, 1555, 1559], "q = (0, 1/2, 1/2)": [41, 41, 52, 52, 72, 72, 77, 77, 84, 84, 92, 92, 97, 97, 109, 109, 116, 116, 125, 125, 132, 132, 142, 142, 144, 144, 161, 161, 180, 180, 184, 184, 188, 188, 193, 193, 202, 202, 210, 210, 263, 263, 288, 288, 319, 319, 364, 364, 693, 693, 695, 695, 732, 732, 747, 747, 836, 836, 837, 837, 1082, 1082, 1087, 1087, 1371, 1371, 1388, 1388, 1470, 1470, 1496, 1496], "q = (1/2, 0, 1/2)": [46, 46, 53, 53, 62, 62, 70, 70, 76, 76, 87, 87, 101, 101, 116, 116, 125, 125, 130, 130, 144, 144, 145, 145, 151, 151, 153, 153, 167, 167, 182, 182, 185, 185, 193, 193, 201, 201, 215, 215, 268, 268, 273, 273, 344, 344, 349, 349, 694, 694, 694, 694, 741, 741, 741, 741, 835, 835, 836, 836, 1084, 1084, 1085, 1085, 1381, 1381, 1394, 1394, 1469, 1469, 1494, 1494], "q = (1/2, 1/2, 0)": [56, 56, 57, 57, 75, 75, 78, 78, 89, 89, 90, 90, 113, 113, 114, 114, 122, 122, 125, 125, 131, 131, 133, 133, 154, 154, 157, 157, 175, 175, 184, 184, 187, 187, 189, 189, 202, 202, 206, 206, 267, 267, 270, 270, 344, 344, 346, 346, 694, 694, 694, 694, 741, 741, 742, 742, 835, 835, 835, 835, 1084, 1084, 1084, 1084, 1382, 1382, 1383, 1383, 1476, 1476, 1477, 1477]}, "dispersion_cm-1": {"(ζ, 0, 0)": {"ζ = 0": [0, 0, 0, 48, 53, 59, 61, 64, 67, 68, 70, 75, 99, 99, 109, 109, 115, 116, 128, 129, 135, 136, 137, 142, 146, 147, 148, 158, 166, 168, 177, 178, 180, 190, 202, 203, 208, 213, 223, 233, 260, 266, 283, 310, 319, 324, 361, 364, 692, 694, 695, 697, 730, 732, 747, 747, 833, 834, 834, 838, 1081, 1085, 1086, 1088, 1367, 1373, 1380, 1413, 1461, 1462, 1474, 1554], "ζ = 1/2*": [45, 47, 50, 55, 62, 63, 65, 71, 77, 81, 85, 86, 97, 105, 115, 116, 125, 127, 128, 130, 143, 144, 145, 146, 150, 151, 152, 156, 167, 168, 177, 182, 186, 187, 191, 196, 199, 202, 211, 218, 265, 272, 272, 273, 343, 346, 349, 350, 693, 694, 694, 694, 740, 741, 741, 741, 836, 836, 836, 836, 1084, 1084, 1085, 1085, 1380, 1381, 1391, 1397, 1465, 1474, 1492, 1495], "ζ = 1": [25, 25, 26, 43, 49, 59, 61, 64, 69, 73, 77, 79, 89, 93, 111, 116, 117, 121, 128, 131, 133, 133, 135, 141, 143, 147, 152, 157, 166, 173, 175, 177, 183, 190, 191, 201, 205, 211, 211, 222, 262, 268, 278, 318, 319, 322, 363, 388, 693, 694, 695, 696, 730, 732, 745, 747, 834, 834, 834, 835, 1081, 1085, 1086, 1089, 1363, 1367, 1373, 1380, 1461, 1463, 1555, 1559]}, "(0, ζ, 0)": {"ζ = 0": [0, 0, 0, 48, 53, 59, 61, 62, 68, 69, 70, 75, 99, 99, 109, 110, 115, 116, 127, 129, 135, 136, 137, 142, 147, 148, 158, 166, 167, 168, 177, 180, 189, 190, 202, 203, 208, 208, 213, 223, 262, 266, 283, 310, 319, 320, 361, 364, 692, 694, 695, 697, 730, 733, 745, 747, 833, 834, 835, 839, 1081, 1085, 1086, 1088, 1363, 1367, 1373, 1415, 1461, 1462, 1474, 1554], "ζ = 1/2*": [38, 40, 45, 62, 72, 72, 77, 77, 82, 87, 88, 92, 94, 102, 105, 112, 114, 117, 122, 128, 131, 135, 135, 143, 144, 148, 158, 162, 180, 180, 184, 184, 186, 192, 192, 193, 197, 205, 210, 210, 263, 263, 286, 289, 319, 319, 362, 366, 693, 693, 695, 696, 732, 732, 747, 747, 836, 836, 837, 837, 1082, 1083, 1087, 1087, 1370, 1371, 1386, 1391, 1465, 1474, 1494, 1498], "ζ = 1": [25, 25, 26, 43, 49, 59, 61, 64, 69, 73, 77, 79, 89, 93, 111, 116, 117, 121, 128, 131, 133, 133, 135, 141, 143, 147, 152, 157, 166, 173, 175, 177, 183, 190, 191, 201, 205, 211, 211, 222, 262, 268, 278, 318, 319, 322, 363, 388, 693, 694, 695, 696, 730, 732, 745, 747, 834, 834, 834, 835, 1081, 1085, 1086, 1089, 1363, 1367, 1373, 1380, 1461, 1463, 1555, 1559]}, "(0, 0, ζ)": {"ζ = 0": [0, 0, 0, 48, 53, 59, 61, 62, 67, 68, 70, 75, 99, 99, 109, 109, 115, 116, 127, 129, 135, 137, 138, 142, 146, 147, 148, 158, 168, 177, 178, 180, 189, 189, 190, 202, 203, 208, 213, 223, 260, 266, 283, 310, 319, 320, 361, 393, 692, 694, 695, 697, 730, 732, 745, 747, 833, 834, 834, 835, 1081, 1085, 1086, 1089, 1363, 1367, 1373, 1380, 1461, 1462, 1554, 1559], "ζ = 1/2*": [12, 16, 40, 44, 50, 51, 59, 66, 67, 69, 74, 76, 94, 96, 110, 115, 116, 117, 131, 131, 135, 135, 135, 142, 145, 147, 150, 158, 167, 174, 178, 181, 181, 190, 190, 202, 203, 209, 212, 222, 261, 267, 280, 316, 318, 319, 362, 390, 693, 694, 695, 697, 730, 732, 745, 747, 833, 834, 834, 835, 1081, 1085, 1086, 1089, 1363, 1367, 1373, 1380, 1461, 1463, 1554, 1559], "ζ = 1": [25, 25, 26, 43, 49, 59, 61, 64, 69, 73, 77, 79, 89, 93, 111, 116, 117, 121, 128, 131, 133, 133, 135, 141, 143, 147, 152, 157, 166, 173, 175, 177, 183, 190, 191, 201, 205, 211, 211, 222, 262, 268, 278, 318, 319, 322, 363, 388, 693, 694, 695, 696, 730, 732, 745, 747, 834, 834, 834, 835, 1081, 1085, 1086, 1089, 1363, 1367, 1373, 1380, 1461, 1463, 1555, 1559]}}, "density_of_states": {"bin_width_cm-1": 100, "percent_of_modes": [18, 33, 11, 6, 0, 0, 6, 6, 6, 0, 6, 0, 0, 5, 5, 1]}, "mean_frequency_cm-1": 452, "mean_frequency_by_element_cm-1": {"K": 137, "Ag": 107, "C": 987, "O": 493}, "debye_temperature_of_the_mean_frequency_K": 867, "widest_gap_cm-1": 299, "branch_groups": [{"branches": 40, "range_cm-1": [0, 233], "kinetic_energy_percent": {"O": 39, "K": 30, "Ag": 27}}, {"branches": 8, "range_cm-1": [260, 393], "kinetic_energy_percent": {"O": 75, "Ag": 15}}, {"branches": 4, "range_cm-1": [692, 697], "kinetic_energy_percent": {"O": 94}}, {"branches": 4, "range_cm-1": [730, 749], "kinetic_energy_percent": {"O": 90}}, {"branches": 4, "range_cm-1": [833, 839], "kinetic_energy_percent": {"C": 79, "O": 21}}, {"branches": 4, "range_cm-1": [1081, 1089], "kinetic_energy_percent": {"O": 99}}, {"branches": 4, "range_cm-1": [1363, 1415], "kinetic_energy_percent": {"C": 72, "O": 28}}, {"branches": 4, "range_cm-1": [1461, 1559], "kinetic_energy_percent": {"C": 72, "O": 28}}], "zero_point_energy_meV_per_atom": 84.0, "vibrational_free_energy_meV_per_atom": {"50 K": 84, "100 K": 80, "200 K": 66, "298 K": 44, "600 K": -55, "1000 K": -239}, "vibrational_entropy_J_per_K_mol_atoms": {"50 K": 3.1, "100 K": 8.8, "200 K": 18.0, "298 K": 24.5, "600 K": 38.2, "1000 K": 49.7}, "isochoric_heat_capacity_J_per_K_mol_atoms": {"50 K": 5.6, "100 K": 11.0, "200 K": 15.2, "298 K": 17.5, "600 K": 21.5, "1000 K": 23.4}, "isochoric_specific_heat_at_298_K_J_per_g_K": 0.508, "mean_on_site_force_constant_N_per_m": {"K": 47, "Ag": 131, "C": 857, "O": 382}, "rms_displacement_along_one_axis_at_298_K_Å": {"K": 0.126, "Ag": 0.127, "C": 0.109, "O": 0.129}, "rms_displacement_along_one_axis_at_0_K_Å": {"K": 0.059, "Ag": 0.046, "C": 0.056, "O": 0.067}, "rms_displacement_by_axis_at_298_K_Å": {"K": {"a": 0.119, "b": 0.136, "c": 0.123}, "Ag": {"a": 0.147, "b": 0.117, "c": 0.114}, "C": {"a": 0.108, "b": 0.118, "c": 0.1}, "O": {"a": 0.133, "b": 0.141, "c": 0.111}}}, "ground_state": {"method": "r²SCAN", "program": "dft", "energy_above_hull_meV_per_atom": 0, "magnetic_order": "none"}, "notes_on_the_results": {"notes": ["The zone's boundary is listed only where a wave doubles the cell. The softest mode there has 69% of its kinetic energy on Ag and 17% on O, and moves the atoms mostly along b. Ag moves furthest."]}, "run_times": {"this_property": ["r²SCAN single point (24 atoms, 72 k-points): 22 s on 4 vCPUs (AMD EPYC).", "r²SCAN single point, 87 runs: from 15 s (24 atoms, 72 k-points) to 43 s (48 atoms, 36 k-points) on 16 vCPUs, summing to 43 min.", "r²SCAN DFPT permittivity and Born charges with their ground state (24 atoms, 48 k-points, further k-points of its own for the field's response): 28 s on 16 vCPUs (AMD EPYC).", "phonopy, phonon spectrum and thermal properties from given force constants (24 atoms): 11 s on 4 vCPUs (AMD EPYC).", "phonopy, phonon density of states from given force constants (24 atoms): 6 s on 4 vCPUs (AMD EPYC).", "phonopy, phonon dispersion from given force constants (24 atoms): 2 s on 4 vCPUs (AMD EPYC).", "Together these used 12 vCPU-hours."]}}